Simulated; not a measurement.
{"formula": "C16H15FN4O", "space_group": "P-1", "property": "electric field gradients and quadrupole couplings", "method": {"name": "r²SCAN+rVV10", "program": "dft", "known_error": "In our tests on 74 crystals, 83 quadrupole couplings of various elements lay typically 10% from the measured ones, and within 25% four times in five, though small ones can be far off."}, "notes": ["The gradients are for atoms at rest. Vzz is the tensor's principal value of largest size. A coupling is the size of eQVzz/h, for the isotope's tabulated quadrupole moment Q (Stone, IAEA, INDC(NDS)-0833, 2021). A site's number counts its element's sites in the structure's order.", "Our tests had no ²H, and no ¹⁴N in a molecule. Where water or a CH₃, NH₃ or NH₄ group turns, a measured coupling is an average, and can be far smaller.", "The remaining notes are on the crystal's structure and ground state.", "In a crystal of molecules, the gap in r²SCAN+rVV10 was typically 35 to 45% narrower than by G₀W₀ in our tests."], "caution": "Some of these results are doubtful; see the notes after them.", "structure": {"cell": {"a": 8.125, "b": 8.979, "c": 9.356, "alpha": 92.74, "beta": 80.17, "gamma": 76.78}, "sites": [["C", "2i", 0.0219, 0.3081, 0.399], ["C", "2i", 0.0305, 0.4398, 0.7552], ["C", "2i", 0.0447, 0.7892, 0.9472], ["C", "2i", 0.058, 0.1722, 0.4669], ["C", "2i", 0.0561, 0.7502, 0.0887], ["C", "2i", 0.1546, 0.6184, 0.6105], ["C", "2i", 0.1505, 0.8745, 0.8759], ["C", "2i", 0.1563, 0.3732, 0.3359], ["C", "2i", 0.1761, 0.7981, 0.159], ["C", "2i", 0.2257, 0.0994, 0.4725], ["C", "2i", 0.266, 0.9218, 0.9492], ["C", "2i", 0.2807, 0.8858, 0.0894], ["C", "2i", 0.3264, 0.2993, 0.3449], ["C", "2i", 0.3498, 0.4081, 0.6995], ["C", "2i", 0.3598, 0.1644, 0.411], ["C", "2i", 0.4061, 0.4519, 0.8401], ["H", "2i", 0.0489, 0.8739, 0.4862], ["H", "2i", 0.0513, 0.2449, 0.1058], ["H", "2i", 0.1409, 0.9065, 0.767], ["H", "2i", 0.1698, 0.3258, 0.8951], ["H", "2i", 0.186, 0.769, 0.2686], ["H", "2i", 0.2535, -0.0074, 0.5231], ["H", "2i", 0.2932, 0.4444, 0.0571], ["H", "2i", 0.3578, 0.2849, 0.6883], ["H", "2i", 0.3685, 0.9301, 0.1448], ["H", "2i", 0.3628, 0.5762, 0.8664], ["H", "2i", 0.4305, 0.3499, 0.2996], ["H", "2i", 0.4251, 0.2823, 0.9816], ["H", "2i", 0.4335, 0.4356, 0.606], ["H", "2i", 0.492, 0.1092, 0.4154], ["H", "2i", 0.453, 0.5774, 0.1808], ["O", "2i", 0.2806, 0.6642, 0.5566], ["N", "2i", 0.0647, 0.325, 0.8428], ["N", "2i", 0.1274, 0.5002, 0.2604], ["N", "2i", 0.1729, 0.4891, 0.6897], ["N", "2i", 0.3356, 0.3744, 0.9626], ["F", "2i", 0.3643, 0.0112, 0.883]], "relaxed_in": "r²SCAN+rVV10", "starting_structure": "a measured one from the Crystallography Open Database"}, "values": {"sites": {"C1": {"Vzz_1e21_V_per_m2": 1.59, "asymmetry": 0.61}, "C2": {"Vzz_1e21_V_per_m2": -1.93, "asymmetry": 0.67}, "C3": {"Vzz_1e21_V_per_m2": 2.29, "asymmetry": 0.12}, "C4": {"Vzz_1e21_V_per_m2": 3.26, "asymmetry": 0.15}, "C5": {"Vzz_1e21_V_per_m2": -2.68, "asymmetry": 0.19}, "C6": {"Vzz_1e21_V_per_m2": 3.01, "asymmetry": 0.95}, "C7": {"Vzz_1e21_V_per_m2": 2.3, "asymmetry": 0.15}, "C8": {"Vzz_1e21_V_per_m2": 2.76, "asymmetry": 0.87}, "C9": {"Vzz_1e21_V_per_m2": 2.54, "asymmetry": 0.17}, "C10": {"Vzz_1e21_V_per_m2": 2.48, "asymmetry": 0.17}, "C11": {"Vzz_1e21_V_per_m2": 4.33, "asymmetry": 0.97}, "C12": {"Vzz_1e21_V_per_m2": 2.27, "asymmetry": 0.18}, "C13": {"Vzz_1e21_V_per_m2": 2.51, "asymmetry": 0.27}, "C14": {"Vzz_1e21_V_per_m2": 3.87, "asymmetry": 0.38}, "C15": {"Vzz_1e21_V_per_m2": 3.35, "asymmetry": 0.13}, "C16": {"Vzz_1e21_V_per_m2": 2.3, "asymmetry": 0.54}, "H1": {"Vzz_1e21_V_per_m2": 2.9, "asymmetry": 0.03, "isotope": "2H", "quadrupole_coupling_size_MHz": 0.2, "highest_NQR_line_MHz": 0.152}, "H2": {"Vzz_1e21_V_per_m2": 2.85, "asymmetry": 0.07, "isotope": "2H", "quadrupole_coupling_size_MHz": 0.197, "highest_NQR_line_MHz": 0.151}, "H3": {"Vzz_1e21_V_per_m2": 2.91, "asymmetry": 0.07, "isotope": "2H", "quadrupole_coupling_size_MHz": 0.201, "highest_NQR_line_MHz": 0.154}, "H4": {"Vzz_1e21_V_per_m2": 1.92, "asymmetry": 0.36, "isotope": "2H", "quadrupole_coupling_size_MHz": 0.133, "highest_NQR_line_MHz": 0.111}, "H5": {"Vzz_1e21_V_per_m2": 2.87, "asymmetry": 0.07, "isotope": "2H", "quadrupole_coupling_size_MHz": 0.198, "highest_NQR_line_MHz": 0.152}, "H6": {"Vzz_1e21_V_per_m2": 2.86, "asymmetry": 0.08, "isotope": "2H", "quadrupole_coupling_size_MHz": 0.198, "highest_NQR_line_MHz": 0.152}, "H7": {"Vzz_1e21_V_per_m2": 3.29, "asymmetry": 0.15, "isotope": "2H", "quadrupole_coupling_size_MHz": 0.227, "highest_NQR_line_MHz": 0.179}, "H8": {"Vzz_1e21_V_per_m2": 2.69, "asymmetry": 0.07, "isotope": "2H", "quadrupole_coupling_size_MHz": 0.186, "highest_NQR_line_MHz": 0.143}, "H9": {"Vzz_1e21_V_per_m2": 2.86, "asymmetry": 0.06, "isotope": "2H", "quadrupole_coupling_size_MHz": 0.197, "highest_NQR_line_MHz": 0.151}, "H10": {"Vzz_1e21_V_per_m2": 2.69, "asymmetry": 0.06, "isotope": "2H", "quadrupole_coupling_size_MHz": 0.186, "highest_NQR_line_MHz": 0.142}, "H11": {"Vzz_1e21_V_per_m2": 2.92, "asymmetry": 0.06, "isotope": "2H", "quadrupole_coupling_size_MHz": 0.201, "highest_NQR_line_MHz": 0.154}, "H12": {"Vzz_1e21_V_per_m2": 3.67, "asymmetry": 0.14, "isotope": "2H", "quadrupole_coupling_size_MHz": 0.253, "highest_NQR_line_MHz": 0.199}, "H13": {"Vzz_1e21_V_per_m2": 2.65, "asymmetry": 0.08, "isotope": "2H", "quadrupole_coupling_size_MHz": 0.183, "highest_NQR_line_MHz": 0.141}, "H14": {"Vzz_1e21_V_per_m2": 2.91, "asymmetry": 0.05, "isotope": "2H", "quadrupole_coupling_size_MHz": 0.201, "highest_NQR_line_MHz": 0.153}, "H15": {"Vzz_1e21_V_per_m2": 2.62, "asymmetry": 0.05, "isotope": "2H", "quadrupole_coupling_size_MHz": 0.181, "highest_NQR_line_MHz": 0.138}, "O": {"Vzz_1e21_V_per_m2": -14.6, "asymmetry": 0.25, "isotope": "17O", "quadrupole_coupling_size_MHz": 9.03, "highest_NQR_line_MHz": 2.68}, "N1": {"Vzz_1e21_V_per_m2": -7.37, "asymmetry": 0.69, "Vzz_axis": "at 82° to the line to its nearest atom, an H", "isotope": "14N", "quadrupole_coupling_size_MHz": 3.64, "highest_NQR_line_MHz": 3.36}, "N2": {"Vzz_1e21_V_per_m2": -6.55, "asymmetry": 0.73, "Vzz_axis": "at 60° to its shortest bond (to C)", "isotope": "14N", "quadrupole_coupling_size_MHz": 3.24, "highest_NQR_line_MHz": 3.02}, "N3": {"Vzz_1e21_V_per_m2": -7.01, "asymmetry": 0.18, "Vzz_axis": "at 89° to its shortest bond (to C)", "isotope": "14N", "quadrupole_coupling_size_MHz": 3.46, "highest_NQR_line_MHz": 2.75}, "N4": {"Vzz_1e21_V_per_m2": -8.68, "asymmetry": 0.33, "Vzz_axis": "at 71° to the line to its nearest atom, an H", "isotope": "14N", "quadrupole_coupling_size_MHz": 4.29, "highest_NQR_line_MHz": 3.57}, "F": {"Vzz_1e21_V_per_m2": 27.4, "asymmetry": 0.14}}}, "ground_state": {"method": "r²SCAN+rVV10", "program": "dft", "energy_above_hull_meV_per_atom": 205, "magnetic_order": "none"}, "notes_on_the_results": {"notes": ["By Löwdin's projections, N1's p orbital along the axis of Vzz holds 1.61 electrons, and the two across it 1.24 each on average; N3's p orbital along the axis of Vzz holds 1.53 electrons, and the two across it 1.19 each on average; N4's p orbital along the axis of Vzz holds 1.71 electrons, and the two across it 1.26 each on average. These counts move charge from anions to cations, so they compare only between sites with like neighbours, and to about 0.03 electron. In our tests such counts followed large changes of a gradient, but not always those of about 10%.", "Where the asymmetry is near 1, Vzz's sign and axis say little.", "The remaining notes are on the crystal's structure and ground state.", "Its volume ends 7% smaller than in the measured structure from which it began. The calculation leaves out thermal and zero-point expansion."]}, "run_times": {"this_property": ["r²SCAN+rVV10 single point with electric field gradients (74 atoms, 72 k-points): 29 s on 16 vCPUs (AMD EPYC).", "r²SCAN+rVV10 single point (74 atoms, 72 k-points): 39 s on 16 vCPUs (AMD EPYC).", "Together these used 18 vCPU-minutes."]}}